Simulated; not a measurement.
{"formula": "RbK2PdF6", "space_group": "P2_1/c", "property": "effective masses", "method": {"name": "r²SCAN without spin–orbit coupling or phonons, as the bare bands' conductivity masses, averaged over each edge's carriers at 300 K", "program": "The DFT code and BoltzTraP2 26.3.1"}, "notes": ["A carrier's mass is the harmonic mean over directions.", "The distance to the next band is the least at one k-point, among the states within 0.1 eV of the edge.", "A density-of-states mass is that of one band with both spins which would hold as many carriers.", "The moments are held in their order, which a real crystal may have lost at 300 K. Another order, even of nearly the same energy, can halve or double a heavy mass.", "Values are capped at 50 mₑ. A heavier mass is only rough, and the interpolation's noise can make it far too light.", "Coordinates of k are in the reciprocal axes of the conventional cell.", "The remaining notes are on the crystal's structure and ground state.", "r²SCAN can choose the wrong magnetic order, or give one to a crystal that really has none."], "caution": "Some of these results are doubtful; see the notes after them.", "structure": {"cell": {"a": 6.254, "b": 6.344, "c": 10.679, "beta": 121.3}, "sites": [["Rb", "2a", 0, 0, 0], ["K", "4e", 0.2754, 0.0572, 0.7588], ["Pd", "2d", 0.5, 0, 0.5], ["F", "4e", 0.1591, 0.0558, 0.2879], ["F", "4e", 0.321, 0.6766, 0.0664], ["F", "4e", 0.4142, 0.246, 0.073]], "relaxed_in": "r²SCAN", "starting_structure": "a calculated one from the Alexandria database"}, "values": {"electron_mass_mₑ": 9.8, "electron_masses_by_direction_mₑ": {"along b": 6.1, "along a": 7.1, "normal to the ab plane": "over 50"}, "electron_density_of_states_mass_mₑ": 8.8, "effective_density_of_conduction_states_at_300_K_per_cm3": 6.5e+20, "conduction_bottom_at": "zone-boundary point k = (0.5, 0.5, −0.5)", "distance_to_the_next_conduction_band_of_its_spin_eV": 0.0, "distance_to_the_conduction_bottom_of_the_other_spin_eV": 0.54, "hole_mass_mₑ": 14, "hole_masses_by_direction_mₑ": {"at 5° from the normal to the ab plane": 4.9, "across that direction": "over 50"}, "hole_density_of_states_mass_mₑ": 14, "effective_density_of_valence_states_at_300_K_per_cm3": 1.3e+21, "valence_top_at": "zone-boundary point k = (0.5, 0, 0)", "distance_to_the_next_valence_band_of_its_spin_eV": 0.0, "distance_to_the_valence_top_of_the_other_spin_eV": 1.17}, "ground_state": {"method": "r²SCAN", "program": "dft", "energy_above_hull_meV_per_atom": 31, "magnetic_order": "ferromagnetic", "kind_of_order_is_decided_in_this_method": false}, "notes_on_the_results": {"notes": ["Electrons, whose edge lies at the zone-boundary point k = (0.5, 0.5, −0.5): 6.08 mₑ along b, 7.10 along a and 480 normal to the ab plane, with a harmonic mean of 9.76. Their density-of-states mass, that of one band with both spins which would hold as many carriers as all their valleys do, is 8.80 mₑ. Two bands of one spin meet at the edge, to within 5 meV. The other spin's edge lies about 0.54 eV higher.", "Holes, whose edge lies at the zone-boundary point k = (0.5, 0, 0): 4.90 mₑ at 5° from the normal to the ab plane and 120 across that direction, with a harmonic mean of 13.6. Their density-of-states mass, that of one band with both spins which would hold as many carriers as all their valleys do, is 13.8 mₑ. Two bands of one spin meet at the edge, to within 5 meV. The other spin's edge lies about 1.17 eV lower.", "The gap of these bands, 1.05 eV, is well under HSE06's, 2.81, so their edges may be other states than the real ones, or have other shapes.", "The remaining notes are on the crystal's structure and ground state.", "The magnetic order is undecided, since the lowest states are too close to rank with confidence.", "Without a U, the gap in r²SCAN of a compound with moments on an open d shell can be several times too narrow."], "on_the_method": {"known_error": "We have no test on magnets or on bands as narrow as its electrons' and holes', whose masses depend strongly on the functional, and whose real carriers often hop as small polarons."}}, "run_times": {"this_property": ["r²SCAN single point with band energies, 5 runs (20 atoms, 120 k-points, spin-polarised): from 31 s (bands at 1 k-point) to 73 s (bands at 320 k-points) on 16 vCPUs (Intel Xeon), summing to 4.3 min.", "BoltzTraP2, band interpolation and Boltzmann transport (20 atoms, 4 bands, 302 irreducible k-points): 3 s on 4 vCPUs (AMD EPYC).", "Together these used 70 vCPU-minutes."]}}